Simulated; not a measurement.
{"film": "Ir", "face": "Ir(111)", "precursor": "Ir(hfac)(CO)2", "co_reactants": ["O2"], "abbreviations": {"Hhfac": "hexafluoroacetylacetone (enol), C5H2O2F6", "hfac": "hexafluoroacetylacetonate, C5HO2F6"}, "about": "A calculated cycle of thermal atomic layer deposition (ALD), in growth on one face of the film itself, so it says nothing of nucleation on another material. Its values are calculated, and use a measurement only where they say so. The precursor and the process may never have been tried, and volatility wasn't calculated. * marks an adsorbed species, (g) a gas and (s) a solid. Formulas show which atoms are joined, and no multiple bonds.", "caveat": "In rev-vdW-DF2's tests of this slab with Cl, CO and an adatom, a finer k-mesh than the energies' moved an energy of adsorption by up to 0.02 eV (1.0%), a wider cell (where the site was the same) by 0.05 eV (2.3%), and more held layers by 0.06 eV (2.9%), where the percentages are of those energies' mean size.", "series": ["Thermal ALD on Ir(111) with O2, in which the metal's precursor changes", "Thermal ALD on Ir(111) from Ir(hfac)(CO)2, in which the co-reactant changes", "Thermal ALD from Ir(hfac)(CO)2 and O2, in which the film or its face changes"], "conditions": "Ir(hfac)(CO)2 at 10 Pa for 2 s, then O2 at 100 Pa for 10 s, each followed by 5 s in vacuum.", "method": {"slab": "The slab was cut from the crystal at rev-vdW-DF2's lattice (a = 3.859 Å), and is 11.1 Å thick, with its lowest 67% of atoms held.", "dft": "Plane-wave PAW DFT in our DFT code. Each adsorbed fragment and each step was calculated alone on a slab about 11 to 14 Å wide. Learned potentials proposed poses and paths, and rev-vdW-DF2 gave the structures and the adsorbates' harmonic vibrations. r²SCAN+rVV10, optB88-vdW and RPBE are single points on those. optB88-vdW is close kin to rev-vdW-DF2, so their agreement shows little. RPBE has no dispersion, and can leave a molecule unbound on those structures, which acts as a false barrier to its landing, so its kinetics means little for bulky precursors.", "network": "The steps were listed by rule: the loss of each ligand, the scissions of small fragments, chosen transfers of H and of ligands, and the ways to volatile products. A step outside that list may be faster. A metal complex or silane that any of our cycles doses is taken only in the pose in which it lands, even where a step makes it on the face. Some have a form that is lower by 0.2 to about 2 eV, so such a step can be far too slow. A larger ligand breaks down only by the one or two routes that a rough search with the learned potential PET-MAD found easiest, and takes H in one order. That choice matters: for one Ru precursor, adding other cycles' carbon fragments cut the growth 7 to 600 times, and the precursor's own deposition thousands of times.", "rates": "Harmonic transition-state theory, on the adsorbates' own modes less a saddle's lowest, with those under 50 cm⁻¹ raised to that, and ideal gases with their full entropy. There's no tunnelling, and equivalent paths count once. Diffusion and a molecule's landing in its adsorbed state are assumed to have no barrier. An atom joins or leaves a solid, with no barrier, as a bare adatom. On a flat face a lone one usually lies well above the solid, so the last ligand may leave more easily at a real step or island. A metal atom can also do so with one of the face's O, as at a kink, and in a further run with one halogen. Either can give etching, which may or may not be real. Where DFT's layers of a compound film's own elements, or of Al or Zn, gather into islands, atoms also pass straight between those and the solids, which can speed etching as well as growth, though a step's values are a lone adatom's. Other atoms first have to leave theirs.", "simulation": "Our own mean-field rate equations, with 15 sites a nm² and nothing fitted to measurements, ran from the clean face for up to 100 cycles. Residues can go on building up for thousands, so even a growth that isn't marked as still changing may later fall, or stop. By-products never return, one with a metal, Si or B but no C or H leaves no faster than its vapour pressure in that functional allows (where it isn't also a reactant, and the calculated solids and 100 Pa of O2 can make it up; RPBE's is often many powers of ten above the others', and can give false etching), and the face keeps its structure. In a cycle, residues stay on top and block the face, and a solid that their chemical potentials favour is only noted. The precursor was also run by itself, on the steps that all its cycles on this face share, and once more with its metal's carbides, nitrides, oxides and phosphides free to grow and one atomic layer of the film within reach. Any carbon of its own can also become graphite, with no barrier, in a third such run, and in no other. In those three its own O, and its N except on a nitride, are crowded as its other fragments are. No other solid has a surface of its own, so the model can miss the growth of an oxide that ends a real window. The cycles ended sooner only where they repeated exactly, or were very slow to integrate. Any others are marked as still changing if their deposit varied by over 5% plus 0.005 atoms a nm² in the last 30, unless they swing. A swing's mean can depend on the time steps. Bare foreign adatoms that are under 1e-20 a site name no solid, unless the face also holds islands of them, or bare carbon chains.", "crowding": "A fragment's binding weakens as in DFT's layers of it, or of one with the same two or more atoms other than H, and steeply beyond the densest, which a small cell can make too sharp for a large ligand. Any other, and NH3, is raised by the layer's spreading pressure times its van der Waals footprint, and if it's volatile by at most its binding. Any attraction in DFT's layers is left out, unless single atoms gather into islands. A gas with a calculated vapour pressure counts as volatile above 1e-4 Pa, a sharp switch that can itself start or stop the growth. Only this cycle's own layers lend their curves, so another cycle on this face may crowd the same fragment differently. A molecule that may lie on top of the layer takes almost no room, so one that evaporates slowly can pile up past a layer. A metal complex's saddle is raised as its reactants are, and any other by the mean of its two sides. There are no hydrogen bonds between unlike species, so NH3 and H2O are hindered too much. In 5678 of our rev-vdW-DF2 calculations of a fragment or a saddle in a layer of another, made after this rule was chosen, the mean rise was 0.52 eV, and 0.80 eV by this rule, whose mean error was 0.50 eV (77% of the rises' mean size). 40% of those layers were of O, CO, Cl or F, and 75% on pure metals. A full layer can jam, since a step's products need their whole size in it, which can give a false lack of growth. Growth can be very sensitive to those sizes: making one residue 7% smaller cut one cycle's a hundredfold, and giving fragments that differ only in H their own sizes, in place of one, moved some onsets by over 200 K, in several functionals alike. The model also assumes that H crowds only H, that bare metal atoms crowd only each other, that a co-reactant's own O, N, halogen, Si, B, Al or Zn species crowd only each other (but for O beside a halide or oxide precursor), and that all the rest crowd each other. In DFT's layers those groups do crowd each other. The assumption stands in for a real layer's defects and for reactions on top of it, so the groups' amounts can add up to more than a real face holds. One further run has a single group. Where a layer was calculated in two cells, and its lone fragment binds more strongly in the wider one than in the narrower, that gain is left out, as is any smaller repulsion."}, "checks_against_measurements": ["This model missed our pass mark against published processes (70% of each outcome right, and temperatures within 50 K, better than guessing their median and 75% in order). So did an earlier version, whose cases guided its changes. It ran at its own doses, on flat faces, and is fitted to no case, but wasn't built blind to any. Growth counted, self-limited or not, at any temperature that the paper tried, unless one foreign solid stayed favoured. The figures are rev-vdW-DF2's. Its new cases are too few for a pass. Of 6 processes that grew the metal, it grew it in 3, but all of those are just old cases with one more dose. In 6 that grew an oxide or a nitride, it grew no metal, but nothing else either. For 7 precursors, its temperatures of decomposition were a mean 219 K from the published ones (42% of the absolute temperature; +162 K with its sign), or 120 K (23%; +40 K) if their carbon can become graphite, against 85 K for guessing their median. Many of the published ones are only upper bounds, and one is disputed. On the old cases, which are no test of the changes, it grew the metal in 19 of the 24 that did (RPBE in 4, and rev-vdW-DF2 in 2 if every adsorbate crowds every other), and wrongly in 3 of the 11 that didn't. It was off by 78 K (16%; +58 K) in 18 lowest reported temperatures of growth, against 47 K for guessing, and by 267 K (50%; +255 K) in 8 of decomposition, or 126 K (24%; +37 K) with graphite, against 86 K. Temperatures outside 50 to 650 °C count as those ends, and without graphite 9 of the 15 precursors didn't decompose below 650 °C. Most of the processes that grew the metal burn the ligands of Ru, Rh or Ir, and none confirms the model's growth from a chloride, or of a silicide or an aluminide.", "Against the tabulated enthalpies of 26 whole reactions of 12 precursors (halides, carbonyls and RuO₄), for each molecule of precursor, the mean absolute error was 1.57 eV (47% of the mean size) in rev-vdW-DF2, 1.59 (47%) in r²SCAN+rVV10, 1.94 (57%) in optB88-vdW and 1.76 (52%) in RPBE. Every one was too far uphill in every method, so the methods' spread doesn't show this error. VASP repeated three of them in all but RPBE, and was a further 0.05 to 0.36 eV uphill (2% to 13% of the error). In rev-vdW-DF2, 93 differences between them of over 0.3 eV (5.1 on average) were 15% off, and 95% had the right sign. So rev-vdW-DF2 missed our pass mark (0.5 eV and 15%). For 3 that burn two precursors' ligands, the mean absolute error was 5.53 eV (8.9% of the mean size) in rev-vdW-DF2, 4.46 (7.1%) in r²SCAN+rVV10, 5.67 (9.1%) in optB88-vdW and 4.88 (7.8%) in RPBE. So rev-vdW-DF2 missed our pass mark (the same).", "Against 15 barriers of small molecules on Ru, Rh, Ir and NiAl, derived from measurements (three are those of functionals that match molecular beams, one of them RPBE), the mean absolute error was 0.41 eV (46% of the mean size) in rev-vdW-DF2, 0.50 (55%) in r²SCAN+rVV10, 0.35 (39%) in optB88-vdW and 0.16 (18%) in RPBE. On average rev-vdW-DF2 put the 7 from the gas 0.56 eV (77%) too low, the 5 splittings on the surface 0.29 eV (31%) too low and the 3 recombinations 0.28 eV (22%) too high. In rev-vdW-DF2, 29 differences between them of over 0.2 eV (0.87 on average) were 58% off, and 86% had the right sign. So rev-vdW-DF2 missed our pass mark (0.2 eV and 25%, with differences under 50% off and 85% right in sign). RPBE met it. Trends between faces are barely tested. No measured case had a halogen, a precursor or a large ligand, or was on Mo or a silicide.", "Against 9 binding energies of H, O and small molecules on Ru, Rh and Ir, derived from measurements, the mean absolute error was 0.33 eV (29% of the mean size) in rev-vdW-DF2, 0.49 (43%) in r²SCAN+rVV10, 0.33 (29%) in optB88-vdW and 0.29 (25%) in RPBE. In rev-vdW-DF2, all of them were too strong. RPBE's error is mostly that of NH₃ and two alkanes, which it binds too weakly or not at all. In rev-vdW-DF2, 7 differences between them of over 0.2 eV (0.61 on average) were 25% off, and 100% had the right sign. So rev-vdW-DF2 missed our pass mark (0.2 eV and 25%, with differences under 50% off and 85% right in sign). Trends between faces are barely tested. No measured case had a halogen, a precursor or a large ligand, or was on Mo or a compound."], "this_network": {"fragments": 76, "steps": {"with a saddle": 129, "with an estimated top": 4, "dropped, since a fragment of theirs falls apart by itself": 1, "left out for want of a value": 1}, "layers": 12, "left_out": ["CH3CH* + O* → CH3C* + OH*"]}, "how_steps_are_given": "Each functional's list is the reaction energy and the barrier (electronic, in eV), and log10 of the rate constant per second at 200, 300 and 400 °C. All are for the bare face, and count from reactants that lie apart, so crowding changes them. A rate is the constant times each reactant's coverage, and a landing's is for one site at its dose's pressure. The bonds and the prefactor are rev-vdW-DF2's, and the prefactor goes with the electronic barrier at 300 °C. The lists of fastest steps rank only scissions, chosen transfers and desorption, and not additions or most other reverse steps, which may be faster.", "cycle": {"simulation": "rev-vdW-DF2's at 325 °C", "outcome": "self-limited growth", "its mean cycle's balance for each Ir atom, to two figures, without traces but with side reactions, which an endless supply of gas can make huge": "1.1 Ir(hfac)(CO)2(g) + 3.7 O2(g) → Ir(s) + 0.054 IrO3(g) + 2.8 CF2O(g) + 4.2 CO2(g) + 0.4 CO(g) + 0.12 H2(g) + 0.73 HF(g)", "route": "One closed route along that cycle's net flows, for one unit of Ir. Others run beside it, so its net reaction needn't be the balance.", "net": {"reaction": "Ir(hfac)(CO)2(g) + 15/4 O2(g) → Ir(s) + 5/2 CF2O(g) + 9/2 CO2(g) + HF(g)", "electronic energy, and free energy at 200, 300 and 400 °C with each gas at 1 bar, in eV": {"rev-vdW-DF2": [-16.53, -18.82, -19.28, -19.75], "r²SCAN+rVV10": [-16.19, -18.48, -18.94, -19.41], "optB88-vdW": [-16.37, -18.66, -19.12, -19.59], "RPBE": [-16.72, -19.01, -19.47, -19.94]}, "agreement": "The functionals agree on the sign at 300 °C, where they differ by up to 0.53 eV, or 3% of its mean size.", "by_other_methods": {"about": "Enthalpy at 298 K, partly from measurement. The gases and the solid's free atoms are in each method, in Gaussians, with rev-vdW-DF2's vibrations. The atoms condense by their elements' measured enthalpies of sublimation (CRC Handbook, 2000), and a compound forms from its elements in rev-vdW-DF2. It has no spin–orbit coupling, whose lowering of a heavy atom would put deposition further downhill. No rate or simulation uses it. Against the tabulated enthalpies of 12 reductions of gaseous halides and oxides by H₂, the mean absolute error was 0.46 eV (20% of the mean size) in ωB97M-V, 0.55 (23%) in ωB97M(2) and 0.35 (15%) in CCSD(T). So ωB97M-V missed our pass mark (0.5 eV and 15%). On the 26 reactions by which the slabs' methods were checked, the mean absolute error was 0.72 eV (21% of the mean size) in ωB97M-V, 0.85 (25%) in ωB97M(2) and 0.32 (9.4%) in CCSD(T). On the 3 that burn ligands, the mean absolute error was 1.68 eV (2.7% of the mean size) in ωB97M-V, 1.68 (2.7%) in ωB97M(2) and 0.32 (2.1%) in CCSD(T) (on the 1 that gave a value). No scored case had Rh or Ir.", "enthalpy_at_25_°C_eV": {"CCSD(T)": -17.04, "ωB97M-V": -17.1, "ωB97M(2)": -16.52}}}, "doses": [{"dose": "Ir(hfac)(CO)2", "sum": "Ir(hfac)(CO)2(g) + 4 O* → Ir(s) + CF3C(O)O* + 3 CO2(g) + HF(g) + 2 CF*", "steps": [{"step": "Ir(hfac)(CO)2(g) → Ir(hfac)(CO)2*", "rev-vdW-DF2": [-2.85, 0.0, 3.6, 3.5, 3.5], "r²SCAN+rVV10": [-3.62, 0.0, 3.6, 3.5, 3.5], "optB88-vdW": [-2.84, 0.0, 3.6, 3.5, 3.5], "RPBE": [-0.07, 0.0, -2.3, -2.4, -2.4]}, {"step": "Ir(hfac)(CO)2* → Ir(hfac)(CO)* + CO*", "rev-vdW-DF2": [-0.17, 0.32, 9.6, 10.3, 10.7], "r²SCAN+rVV10": [-0.23, 0.28, 10.1, 10.6, 11.0], "optB88-vdW": [-0.2, 0.3, 9.8, 10.4, 10.8], "RPBE": [-0.38, 0.22, 10.6, 11.1, 11.4], "bonds_at_the_saddle": "Ir–C 2.92 Å", "log10_prefactor": 13.1}, {"step": "Ir(hfac)(CO)* → Ir(hfac)* + CO*", "rev-vdW-DF2": [-0.08, 0.44, 8.3, 9.2, 9.9], "r²SCAN+rVV10": [0.15, 0.65, 6.2, 7.4, 8.3], "optB88-vdW": [-0.07, 0.43, 8.5, 9.4, 10.0], "RPBE": [-1.31, 0.0, 13.0, 13.1, 13.1], "bonds_at_the_saddle": "Ir–C 2.72 Å", "log10_prefactor": 13.1}, {"step": "Ir(hfac)* + O* → IrO(hfac)*", "rev-vdW-DF2": [0.03, 0.71, 5.3, 6.7, 7.6], "r²SCAN+rVV10": [-0.26, 0.77, 4.7, 6.1, 7.1], "optB88-vdW": [0.08, 0.7, 5.4, 6.7, 7.6], "RPBE": [1.52, 1.52, -4.3, -1.5, 0.5], "bonds_at_the_saddle": "Ir–O 2.47 Å", "log10_prefactor": 12.9}, {"step": "IrO(hfac)* → IrO* + hfac*", "rev-vdW-DF2": [-0.57, 0.5, 8.9, 9.8, 10.5], "r²SCAN+rVV10": [-0.58, 0.67, 7.0, 8.3, 9.2], "optB88-vdW": [-0.52, 0.44, 9.4, 10.3, 10.9], "RPBE": [-0.91, 0.0, 13.0, 13.1, 13.1], "bonds_at_the_saddle": "Ir–O 2.25 Å", "log10_prefactor": 14.2}, {"step": "hfac* → CHC(CF3)O* + CF3CO*", "rev-vdW-DF2": [-0.39, 0.44, 8.8, 9.6, 10.2], "r²SCAN+rVV10": [-0.33, 0.55, 7.6, 8.6, 9.3], "optB88-vdW": [-0.39, 0.38, 9.4, 10.1, 10.6], "RPBE": [-1.02, 0.1, 12.4, 12.6, 12.7], "bonds_at_the_saddle": "C–C 2.14 Å", "log10_prefactor": 13.5}, {"step": "CHC(CF3)O* → CC(CF3)O* + H*", "rev-vdW-DF2": [0.11, 0.6, 8.2, 9.1, 9.7], "r²SCAN+rVV10": [-0.02, 0.49, 9.4, 10.1, 10.5], "optB88-vdW": [0.19, 0.71, 7.1, 8.2, 8.9], "RPBE": [0.34, 0.85, 5.6, 6.9, 7.9], "bonds_at_the_saddle": "C–H 1.54 Å", "log10_prefactor": 14.4}, {"step": "CC(CF3)O* → CF3CO* + C*", "rev-vdW-DF2": [-0.12, 0.64, 6.4, 7.6, 8.4], "r²SCAN+rVV10": [-0.22, 0.62, 6.6, 7.8, 8.6], "optB88-vdW": [-0.13, 0.65, 6.3, 7.5, 8.4], "RPBE": [-0.18, 0.63, 6.5, 7.7, 8.5], "bonds_at_the_saddle": "C–C 2.04 Å", "log10_prefactor": 13.3}, {"step": "IrO* → Ir(s) + O*, as at a kink, with no saddle by assumption", "reaction_energy_eV": {"rev-vdW-DF2": -0.83, "r²SCAN+rVV10": -0.92, "optB88-vdW": -0.75, "RPBE": -0.41}}, {"step": "CF3CO* + O* → CF3C(O)O*", "times": "2", "rev-vdW-DF2": [-0.32, 0.9, 3.4, 5.0, 6.2], "r²SCAN+rVV10": [-0.3, 1.0, 2.4, 4.2, 5.5], "optB88-vdW": [-0.33, 0.9, 3.5, 5.1, 6.3], "RPBE": [-0.57, 1.02, 2.1, 4.0, 5.3], "bonds_at_the_saddle": "C–O 1.92 Å", "log10_prefactor": 13.0}, {"step": "CF3C(O)O* → CF2C(O)O* + F*", "rev-vdW-DF2": [0.48, 1.44, -1.9, 0.7, 2.5], "r²SCAN+rVV10": [0.33, 1.49, -2.6, 0.2, 2.1], "optB88-vdW": [0.45, 1.39, -1.5, 1.0, 2.8], "RPBE": [0.95, 1.77, -5.6, -2.3, 0.0], "bonds_at_the_saddle": "C–F 2.08 Å", "log10_prefactor": 13.3}, {"step": "CF2C(O)O* → CFC(O)O* + F*", "rev-vdW-DF2": [-0.05, 0.46, 8.4, 9.3, 9.9], "r²SCAN+rVV10": [0.06, 0.58, 7.2, 8.3, 9.0], "optB88-vdW": [-0.09, 0.4, 9.0, 9.8, 10.3], "RPBE": [-0.25, 0.31, 10.1, 10.6, 11.0], "bonds_at_the_saddle": "C–F 1.74 Å", "log10_prefactor": 13.3}, {"step": "CFC(O)O* → CC(O)O* + F*", "rev-vdW-DF2": [-0.03, 0.57, 7.4, 8.4, 9.1], "r²SCAN+rVV10": [-0.07, 0.58, 7.2, 8.3, 9.0], "optB88-vdW": [-0.02, 0.55, 7.5, 8.5, 9.2], "RPBE": [-0.08, 0.59, 7.1, 8.2, 8.9], "bonds_at_the_saddle": "C–F 1.97 Å", "log10_prefactor": 13.4}, {"step": "CC(O)O* → CO2* + C*", "rev-vdW-DF2": [-0.21, 0.53, 8.1, 9.1, 9.8], "r²SCAN+rVV10": [-0.23, 0.52, 8.2, 9.2, 9.8], "optB88-vdW": [-0.26, 0.51, 8.3, 9.2, 9.9], "RPBE": [-0.51, 0.56, 7.8, 8.9, 9.6], "bonds_at_the_saddle": "C–C 2.01 Å", "log10_prefactor": 13.8}, {"step": "CO* + O* → CO2*", "times": "2", "rev-vdW-DF2": [0.8, 1.28, -0.9, 1.5, 3.2], "r²SCAN+rVV10": [0.99, 1.42, -2.3, 0.4, 2.2], "optB88-vdW": [0.75, 1.3, -1.0, 1.4, 3.0], "RPBE": [0.36, 1.35, -1.5, 1.0, 2.7], "bonds_at_the_saddle": "O–C 1.76 Å", "log10_prefactor": 12.8}, {"step": "CO2* → CO2(g)", "times": "3", "rev-vdW-DF2": [0.17, 0.17, 12.3, 12.5, 12.6], "r²SCAN+rVV10": [0.26, 0.26, 11.4, 11.7, 11.9], "optB88-vdW": [0.22, 0.22, 11.8, 12.0, 12.2], "RPBE": [-0.1, 0.0, 13.0, 13.1, 13.1], "log10_prefactor": 14.0}, {"step": "C* + F* → CF*", "times": "2", "rev-vdW-DF2": [-0.6, 0.97, 2.4, 4.2, 5.5], "r²SCAN+rVV10": [-0.49, 1.09, 1.1, 3.1, 4.6], "optB88-vdW": [-0.56, 0.99, 2.1, 4.0, 5.3], "RPBE": [-0.67, 0.98, 2.3, 4.1, 5.4], "bonds_at_the_saddle": "C–F 1.87 Å", "log10_prefactor": 12.7}, {"step": "F* + H* → HF*", "rev-vdW-DF2": [0.08, 0.58, 7.2, 8.2, 8.9], "r²SCAN+rVV10": [0.24, 0.68, 6.2, 7.3, 8.1], "optB88-vdW": [0.11, 0.63, 6.7, 7.8, 8.5], "RPBE": [-0.15, 0.62, 6.9, 7.9, 8.6], "bonds_at_the_saddle": "F–H 1.31 Å", "log10_prefactor": 13.3}, {"step": "HF* → HF(g)", "rev-vdW-DF2": [0.17, 0.17, 11.9, 12.1, 12.2], "r²SCAN+rVV10": [0.22, 0.22, 11.3, 11.6, 11.7], "optB88-vdW": [0.19, 0.19, 11.7, 11.9, 12.0], "RPBE": [0.03, 0.03, 13.0, 13.1, 13.1], "log10_prefactor": 13.5}]}, {"dose": "O2", "sum": "CF3C(O)O* + 15/4 O2(g) + 2 CF* → 5/2 CF2O(g) + 3/2 CO2(g) + 4 O*", "steps": [{"step": "CF3C(O)O* → CF2C(O)O* + F*", "values": "as above"}, {"step": "CF2C(O)O* → CFC(O)O* + F*", "values": "as above"}, {"step": "CFC(O)O* → CC(O)O* + F*", "values": "as above"}, {"step": "CC(O)O* → CO2* + C*", "values": "as above"}, {"step": "O2(g) → O2*", "times": "15/4", "rev-vdW-DF2": [-1.59, 0.0, 5.2, 5.1, 5.1], "r²SCAN+rVV10": [-1.55, 0.0, 5.2, 5.1, 5.1], "optB88-vdW": [-1.61, 0.0, 5.2, 5.1, 5.1], "RPBE": [-0.87, 0.0, 5.2, 5.1, 5.1]}, {"step": "O2* → 2 O*", "times": "15/4", "rev-vdW-DF2": [-2.37, 0.13, 11.9, 12.1, 12.3], "r²SCAN+rVV10": [-2.57, 0.22, 10.9, 11.3, 11.6], "optB88-vdW": [-2.37, 0.1, 12.2, 12.4, 12.5], "RPBE": [-2.16, 0.13, 11.8, 12.1, 12.2], "bonds_at_the_saddle": "O–O 1.68 Å", "log10_prefactor": 13.2}, {"step": "C* + F* → CF*", "times": "1/2", "values": "as above"}, {"step": "CF* + F* → CF2*", "times": "5/2", "rev-vdW-DF2": [0.57, 0.91, 2.9, 4.6, 5.7], "r²SCAN+rVV10": [0.62, 0.94, 2.5, 4.3, 5.5], "optB88-vdW": [0.56, 0.89, 3.0, 4.7, 5.9], "RPBE": [0.56, 0.95, 2.4, 4.2, 5.4], "bonds_at_the_saddle": "F–C 1.81 Å", "log10_prefactor": 12.5}, {"step": "CF2* + O* → CF2O*", "times": "5/2", "rev-vdW-DF2": [-0.01, 0.77, 4.7, 6.2, 7.2], "r²SCAN+rVV10": [-0.03, 0.82, 4.2, 5.7, 6.8], "optB88-vdW": [-0.02, 0.75, 4.9, 6.3, 7.3], "RPBE": [-0.03, 0.73, 5.1, 6.5, 7.5], "bonds_at_the_saddle": "O–C 2.07 Å", "log10_prefactor": 13.0}, {"step": "CF2O* → CF2O(g)", "times": "5/2", "rev-vdW-DF2": [0.48, 0.48, 12.8, 13.1, 13.1], "r²SCAN+rVV10": [0.77, 0.77, 9.6, 11.0, 11.9], "optB88-vdW": [0.49, 0.49, 12.6, 13.1, 13.1], "RPBE": [-0.44, 0.0, 13.0, 13.1, 13.1], "log10_prefactor": 17.3}, {"step": "C* + O* → CO*", "times": "1/2", "rev-vdW-DF2": [-1.25, 1.87, -6.5, -3.0, -0.6], "r²SCAN+rVV10": [-1.18, 2.06, -8.5, -4.7, -2.0], "optB88-vdW": [-1.36, 1.87, -6.5, -3.0, -0.6], "RPBE": [-1.66, 1.83, -6.0, -2.6, -0.3], "bonds_at_the_saddle": "C–O 1.82 Å", "log10_prefactor": 13.4}, {"step": "CO* + O* → CO2*", "times": "1/2", "values": "as above"}, {"step": "CO2* → CO2(g)", "times": "3/2", "values": "as above"}]}]}, "competing_reactions": {"fastest_steps_of_each_reactant_and_ligand": {"Ir(hfac)(CO)2*": [{"step": "Ir(hfac)(CO)2* → Ir(hfac)(CO)* + CO*", "values": "as above"}, {"step": "Ir(hfac)(CO)2* → Ir(CO)2* + hfac*", "note": "Its top is the highest of several saddles.", "rev-vdW-DF2": [0.14, 0.85, 4.2, 5.8, 6.9], "r²SCAN+rVV10": [0.12, 0.81, 4.6, 6.1, 7.2], "optB88-vdW": [0.18, 0.87, 3.9, 5.6, 6.7], "RPBE": [-0.08, 0.88, 3.9, 5.5, 6.7], "bonds_at_the_saddle": "Ir–O 2.31 Å", "log10_prefactor": 13.3}, {"step": "Ir(hfac)(CO)2* → Ir(CF3C(O)CC(CF3)O)(CO)2* + H*", "rev-vdW-DF2": [-0.1, 1.06, 3.5, 5.3, 6.6], "r²SCAN+rVV10": [-0.16, 1.05, 3.7, 5.4, 6.7], "optB88-vdW": [0.01, 1.18, 2.2, 4.2, 5.6], "RPBE": [-0.15, 1.0, 4.1, 5.8, 7.0], "bonds_at_the_saddle": "C–H 1.47 Å", "log10_prefactor": 14.6}, {"step": "Ir(hfac)(CO)2* → Ir(hfac)(CO)2(g)", "rev-vdW-DF2": [2.85, 2.85, -10.7, -5.4, -1.8], "r²SCAN+rVV10": [3.62, 3.62, -18.9, -12.2, -7.5], "optB88-vdW": [2.84, 2.84, -10.7, -5.4, -1.7], "RPBE": [0.07, 0.07, 13.0, 13.1, 13.1], "log10_prefactor": 19.6}], "O2*": [{"step": "O2* → 2 O*", "values": "as above"}, {"step": "O2* → O2(g)", "rev-vdW-DF2": [1.59, 1.59, 0.3, 3.2, 5.1], "r²SCAN+rVV10": [1.55, 1.55, 0.8, 3.6, 5.5], "optB88-vdW": [1.61, 1.61, 0.2, 3.0, 5.0], "RPBE": [0.87, 0.87, 8.0, 9.5, 10.5], "log10_prefactor": 17.2}], "CO*": [{"step": "CO* → CO(g)", "rev-vdW-DF2": [2.18, 2.18, -6.5, -2.7, 0.0], "r²SCAN+rVV10": [2.43, 2.43, -9.2, -4.8, -1.8], "optB88-vdW": [2.13, 2.13, -6.0, -2.3, 0.4], "RPBE": [1.8, 1.8, -2.5, 0.7, 2.9], "log10_prefactor": 16.5}, {"step": "CO* → C* + O*", "rev-vdW-DF2": [1.25, 3.12, -20.5, -14.8, -10.8], "r²SCAN+rVV10": [1.18, 3.24, -21.8, -15.9, -11.8], "optB88-vdW": [1.36, 3.23, -21.7, -15.8, -11.7], "RPBE": [1.66, 3.49, -24.5, -18.1, -13.6], "bonds_at_the_saddle": "C–O 1.82 Å", "log10_prefactor": 12.6}], "hfac*": [{"step": "hfac* → CHC(CF3)O* + CF3CO*", "values": "as above"}, {"step": "hfac* → CF3C(O)CC(CF3)O* + H*", "rev-vdW-DF2": [-0.09, 0.68, 7.6, 8.6, 9.4], "r²SCAN+rVV10": [-0.07, 0.7, 7.4, 8.5, 9.3], "optB88-vdW": [-0.1, 0.78, 6.6, 7.8, 8.6], "RPBE": [-0.44, 0.65, 7.9, 8.9, 9.6], "bonds_at_the_saddle": "C–H 1.54 Å", "log10_prefactor": 14.6}, {"step": "hfac* + O* → CF3C(O)CC(CF3)O* + OH*", "rev-vdW-DF2": [0.17, 1.19, 2.0, 4.1, 5.5], "r²SCAN+rVV10": [0.23, 1.37, 0.1, 2.5, 4.2], "optB88-vdW": [0.16, 1.16, 2.3, 4.3, 5.7], "RPBE": [-0.24, 0.74, 6.8, 8.0, 8.9], "bonds_at_the_saddle": "C–H 1.29 Å, H–O 1.36 Å", "log10_prefactor": 14.5}]}, "the_precursor_alone": {"about": "One dose and purge of the precursor on the clean face at 400 °C, in rev-vdW-DF2's simulation.", "gases_given_off_less_taken_up_per_nm2": {"CO(g)": 6.2, "Ir(hfac)(CO)2(g)": -3.1, "CF3CHO(g)": 2.1, "H2(g)": 0.48, "CO2(g)": 0.32, "HF(g)": 0.11, "O2(g)": 0.1}, "left_on_each_nm2": {"CF*": 4.5, "CF3C(O)CC(CF3)O*": 1.1, "O*": 0.77, "CC(CF3)O*": 0.41, "CF3CO*": 0.15}, "one_of_its_routes": "Ir(hfac)(CO)2(g) → Ir(s) + CF3C(O)CC(CF3)O* + 2 CO(g) + 1/2 H2(g)", "steps": [{"step": "Ir(hfac)(CO)2(g) → Ir(hfac)(CO)2*", "values": "as above"}, {"step": "Ir(hfac)(CO)2* → Ir(hfac)(CO)* + CO*", "values": "as above"}, {"step": "Ir(hfac)(CO)* → Ir(CO)* + hfac*", "note": "Its top is the highest of several saddles.", "rev-vdW-DF2": [0.27, 0.68, 5.7, 6.9, 7.8], "r²SCAN+rVV10": [0.24, 0.67, 5.9, 7.1, 7.9], "optB88-vdW": [0.35, 0.74, 5.1, 6.4, 7.4], "RPBE": [0.34, 0.74, 5.1, 6.4, 7.4], "bonds_at_the_saddle": "Ir–O 3.19 Å", "log10_prefactor": 13.0}, {"step": "hfac* → CF3C(O)CC(CF3)O* + H*", "values": "as above"}, {"step": "Ir(CO)* → Ir* + CO*", "rev-vdW-DF2": [0.11, 0.48, 7.4, 8.2, 8.8], "r²SCAN+rVV10": [0.08, 0.45, 7.6, 8.4, 9.0], "optB88-vdW": [0.12, 0.52, 6.9, 7.9, 8.5], "RPBE": [0.26, 0.73, 4.7, 6.0, 7.0], "bonds_at_the_saddle": "Ir–C 2.27 Å", "log10_prefactor": 12.4}, {"step": "CO* → CO(g)", "times": "2", "values": "as above"}, {"step": "2 H* → H2*", "times": "1/2", "rev-vdW-DF2": [0.96, 1.01, 4.0, 6.0, 7.3], "r²SCAN+rVV10": [1.18, 1.19, 2.2, 4.4, 6.0], "optB88-vdW": [0.88, 0.95, 4.7, 6.5, 7.8], "RPBE": [0.77, 0.93, 4.9, 6.7, 7.9], "bonds_at_the_saddle": "H–H 0.76 Å", "log10_prefactor": 14.9}, {"step": "H2* → H2(g)", "times": "1/2", "rev-vdW-DF2": [0.05, 0.05, 11.1, 11.0, 11.0], "r²SCAN+rVV10": [0.06, 0.06, 11.0, 10.9, 10.9], "optB88-vdW": [0.06, 0.06, 11.0, 10.9, 10.9], "RPBE": [-0.02, 0.0, 11.8, 11.6, 11.5], "log10_prefactor": 11.4}, {"step": "Ir* → Ir(s)", "reaction_energy_eV": {"rev-vdW-DF2": -1.83, "r²SCAN+rVV10": -1.93, "optB88-vdW": -1.73, "RPBE": -1.72}}]}, "by_thermodynamics": {"about": "Each reactant's most favourable overall reaction by itself or with the film, whatever its rate, among the calculated solids and this network's gases, by rev-vdW-DF2's free energy at 300 °C.", "Ir(hfac)(CO)2": {"reaction": "Ir(hfac)(CO)2(g) → Ir(s) + 15/4 C(s) + 5/4 CF4(g) + 2 CO2(g) + HF(g)", "electronic energy, and free energy at 200, 300 and 400 °C with each gas at 1 bar, in eV": {"rev-vdW-DF2": [-3.37, -5.46, -5.87, -6.27], "r²SCAN+rVV10": [-3.36, -5.46, -5.87, -6.27], "optB88-vdW": [-3.18, -5.28, -5.68, -6.08], "RPBE": [-3.02, -5.12, -5.53, -5.93]}, "agreement": "The functionals agree on the sign at 300 °C, where they differ by up to 0.34 eV, or 6% of its mean size."}, "O2": {"reaction": "Ir(s) + O2(g) → IrO2(s)", "electronic energy, and free energy at 200, 300 and 400 °C with each gas at 1 bar, in eV": {"rev-vdW-DF2": [-2.81, -1.81, -1.61, -1.41], "r²SCAN+rVV10": [-2.98, -1.98, -1.78, -1.58], "optB88-vdW": [-3.06, -2.06, -1.87, -1.67], "RPBE": [-1.8, -0.8, -0.61, -0.41]}, "agreement": "The functionals agree on the sign at 300 °C, where they differ by up to 1.26 eV, or 86% of its mean size."}}, "decomposition_in_the_gas": {"method": "Single points in Gaussian bases in our DFT code, on PBE0-D3(BJ) structures, for the single steps that a search with the learned potential OrbMol-v2 found likeliest. Saddles have transition-state theory's rates, and bonds that break without one a ceiling, from rejoining at every collision. The rates are for 10 Pa of the vapour in 100 Pa of N2, and are forward ones alone, so less is lost where the products rejoin. Surfaces, chains and routes of several steps aren't counted, and can be far faster. Against 5 measured rates of silanes' and aluminium alkyls' eliminations at high pressure, the rates were off by a mean factor of 18.1 in ωB97M-V, 19.8 in PBE0-D3(BJ) and 86.0 in r²SCAN-D4. As free-energy barriers, in ωB97M-V, 8 differences between them of over 0.2 eV (0.68 on average) were 29% off, and 100% had the right sign. So ωB97M-V missed our pass mark (tenfold, with differences under 50% off and 85% right in sign). No transition metal's rate was checked, nor the slowing at low pressure. These rates aren't in the simulation.", "Ir(hfac)(CO)2": {"fastest_at_400_°C": "Ir(hfac)(CO)2 → Ir(hfac)(CO) + CO", "log10 of a ceiling on the calculated channels' forward rate per second at 200, 300 and 400 °C": {"ωB97M-V": [-11.9, -6.6, -2.9], "PBE0-D3(BJ)": [-14.6, -9.0, -4.9], "r²SCAN-D4": [-12.3, -7.7, -4.5], "ωB97M(2)": [-13.8, -8.2, -4.3], "CCSD(T)": [-13.0, -7.5, -3.6]}}, "O2": {"fastest_at_400_°C": "O2 → 2 O", "log10 of a ceiling on the calculated channels' forward rate per second at 200, 300 and 400 °C": {"ωB97M-V": [-48.3, -38.7, -32.0], "PBE0-D3(BJ)": [-49.1, -39.4, -32.5], "r²SCAN-D4": [-51.4, -41.2, -34.1], "ωB97M(2)": [-47.9, -38.4, -31.7], "CCSD(T)": [-45.8, -36.6, -30.2]}}}}, "simulated_growth": {"about": "Simulated every 25 °C. Growth is the metal's atoms a nm² in the last cycle, and counts from 0.15. It's unlimited, as in chemical vapour deposition, if it's over 30 or if a dose of the precursor by itself still deposits over a quarter as much after 200 to 1,900 s of it, on the shared steps, which lack any traps or routes that this cycle's add. That deposit may then still be changing, by tenfold or more. What one reactant deposits otherwise is named at about that share, and etching is a net loss of the metal. Such rates assume an endless supply of gas. Self-limited growth needn't be saturated, since the cycle may clear the residues that stop a reactant by itself. A window is where growth is self-limited, the metal's share of the deposit is within 9 at.% of the film's, the precursor doesn't go on depositing with its residues, and no foreign solid is named. One is named only if it's favoured at the end of every dose (in unlimited growth, of the precursor's), among the elements and the incomplete set of compounds, nearly all binary, that were calculated. The face also has to hold over one atom a nm² of each of its foreign elements, even if only in whole ligands, so a solid may be favoured within a window too. Of several, the one that gains most for each of its atoms is named, though another may be more stable. Where the cycles swing, and no solid passes that test in all of them, one that passes it in over half of them is named. All four functionals put every checked deposition from a halide, a carbonyl or RuO4 too far uphill, by about half of its enthalpy's mean size, so a lack of growth, or etching, may be false even where they agree.", "doubt": "The precursor's carbon has no sink in the model's main runs, so any that stays shuts the face, and limits the growth by assumption. A lack of deposition by the precursor alone, or a window's upper end, is therefore no sign that it's stable. In the other limit, if its carbon can also become graphite with no barrier, which may be too easy, the precursor alone still stops up to 650 °C in rev-vdW-DF2. Other residues, or fragments that don't reach bare C, can still shut the face, so that is no sign of stability either. IrO2 or IrO3 leaves as fast as its vapour pressure in the model allows at 325 to 650 °C in rev-vdW-DF2; 500 to 650 °C in r²SCAN+rVV10; 325 to 650 °C in optB88-vdW. That rate is an upper bound, and the pressure can be several powers of ten off, so any etching, onset or end of growth there is unsure. Up to 400 °C the film is etched as IrO3 in only some functionals (400 °C in rev-vdW-DF2; 50 to 400 °C in RPBE), so that may be their error. At 50 °C that gas's vapour pressure is about 1e-21 Pa in rev-vdW-DF2, 1e-30 Pa in r²SCAN+rVV10, 1e-22 Pa in optB88-vdW and 1e2 Pa in RPBE. Whether rev-vdW-DF2 has a window rests on which adsorbates are assumed to crowd each other.", "rev-vdW-DF2": {"outcomes": {"50 to 150 °C": "no growth of Ir, with solid C favoured", "175 to 225 °C": "no growth of Ir, with solid IrO2 favoured", "250 to 375 °C": "self-limited growth", "400 to 650 °C": "etching"}, "°C": [100, 150, 200, 250, 300, 350, 400], "Ir in a cycle": [0, 0, 0, 2.0, 2.2, 2.0, -3.3], "Ir from the precursor alone, with no sink for its carbon": [0, 0.011, 0, 0, 0, 0, 0], "Ir from the precursor alone, if its residues can form solids, and its carbon graphite, with no barrier": [0, 0.013, 0, 0, 0, 0, 0], "where_the_layer_swings_from_cycle_to_cycle_so_that_the_last_ones'_mean_is_given": "275 to 350 °C", "C left in broken ligands by its first dose": [6.0, 6.3, 6.9, 11, 12, 12, 11], "at_225_°C_where_the_cycles_give_no_growth": {"left_on_each_nm2": {"O*": 11, "CF3C(O)O*": 5.3, "F*": 0.13}, "most_limiting_step": "CF3C(O)O* → CF2C(O)O* + F*, in the dose and purge of O2. Its barrier on the bare face is 1.44 eV. Made ten times faster both ways, it raises the growth a few cycles later from 0.0049 to 2.1, the most of 26 tried that pile up no residue. Over the last 20 of 200 more cycles the mean growth is 2.1 with that haste, and 0.0049 without."}}, "r²SCAN+rVV10": {"outcomes": {"50 to 200 °C": "no growth of Ir, with solid C favoured", "225 to 250 °C": "no growth of Ir, with solid IrO2 favoured", "275 to 575 °C": "self-limited growth", "600 to 650 °C": "etching"}, "°C": [100, 150, 200, 250, 300, 350, 400], "Ir in a cycle": [0, 0, 0, 0, 2.3, 2.2, 2.4], "Ir from the precursor alone, with no sink for its carbon": [0, 0, 0, 0, 0, 0, 0], "Ir from the precursor alone, if its residues can form solids, and its carbon graphite, with no barrier": [0, 0, 0.0057, 0, 0, 0, 0], "where_the_layer_swings_from_cycle_to_cycle_so_that_the_last_ones'_mean_is_given": "375 °C", "C left in broken ligands by its first dose": [6.8, 6.3, 6.6, 8.8, 12, 12, 12], "at_250_°C_where_the_cycles_give_no_growth": {"left_on_each_nm2": {"O*": 12, "CF3C(O)O*": 5.4}, "most_limiting_step": "CF3C(O)O* → CF2C(O)O* + F*, in the dose and purge of O2. Its barrier on the bare face is 1.49 eV. Made ten times faster both ways, it raises the growth a few cycles later from 0.0012 to 1.8, the most of 29 tried that pile up no residue. Over the last 20 of 200 more cycles the mean growth is 1.8 with that haste, and 0.0012 without."}}, "optB88-vdW": {"outcomes": {"50 to 150 °C": "no growth of Ir, with solid C favoured", "175 to 200 °C": "no growth of Ir, with solid IrO2 favoured", "225 °C": "self-limited growth, with solid C favoured", "250 to 400 °C": "self-limited growth", "425 to 650 °C": "etching"}, "°C": [100, 150, 200, 250, 300, 350, 400], "Ir in a cycle": [0, 0, 0, 2.3, 2.3, 2.7, 1.9], "Ir from the precursor alone, with no sink for its carbon": [0, 0.016, 0, 0, 0, 0, 0], "Ir from the precursor alone, if its residues can form solids, and its carbon graphite, with no barrier": [0, 0.018, 0, 0, 0, 0, 0], "C left in broken ligands by its first dose": [6.4, 6.5, 7.6, 12, 13, 13, 12], "at_200_°C_where_the_cycles_give_no_growth": {"left_on_each_nm2": {"O*": 8.4, "CF3C(O)O*": 5.3, "IrO3*": 1.0, "F*": 0.071}, "most_limiting_step": "CF3C(O)O* → CF2C(O)O* + F*, in the dose and purge of O2. Its barrier on the bare face is 1.39 eV. Made ten times faster both ways, it raises the growth a few cycles later from 0.00075 to 1.8, the most of 25 tried that pile up no residue. Over the last 20 of 200 more cycles the mean growth is 1.8 with that haste, and 0.00077 without."}}, "RPBE": {"outcomes": {"50 to 650 °C": "etching"}, "°C": [100, 150, 200, 250, 300, 350, 400], "Ir in a cycle": [-40, -280, -1300, -4600, -12000, -26000, -49000], "Ir from the precursor alone, with no sink for its carbon": [0, 0, 0, 0, 0, 0, 0], "Ir from the precursor alone, if its residues can form solids, and its carbon graphite, with no barrier": [0, 0, 0, 0, 0, 0, 0], "C left in broken ligands by its first dose": [0, 0, 0, 0, 0, 0, 0]}, "rev-vdW-DF2, if every adsorbate crowds every other": {"50 to 300 °C": "no growth of Ir, with solid C favoured", "325 °C": "etching, with solid IrO2 favoured", "350 to 375 °C": "self-limited growth, with solid C favoured", "400 °C": "no growth of Ir, with solid C favoured", "425 to 650 °C": "etching"}}, "one_simulated_cycle": {"about": "The mean of the last 34 of the 100 cycles, which swing, of rev-vdW-DF2's simulation at 325 °C, on each nm². Only the largest amounts are given.", "doses": [{"dose": "Ir(hfac)(CO)2", "gases_given_off_less_taken_up": {"CO2(g)": 5.8, "Ir(hfac)(CO)2(g)": -2.4, "CF2O(g)": 1.8, "HF(g)": 1.7, "CO(g)": 0.91, "H2(g)": 0.28, "CF3CHO(g)": 0.074}, "left_after_its_purge": {"CF*": 3.6, "F*": 1.9, "CF3C(O)O*": 1.1, "O*": 1.1, "CC(CF3)O*": 0.57, "CCF3*": 0.25}}, {"dose": "O2", "gases_given_off_less_taken_up": {"O2(g)": -8.6, "CF2O(g)": 4.5, "CO2(g)": 3.8, "IrO3(g)": 0.12}, "left_after_its_purge": {"O*": 8.8, "F*": 2.6}}]}, "simulated_window_up_to_400_°C": {"rev-vdW-DF2": "250 to 375 °C", "r²SCAN+rVV10": "275 to 400 °C", "optB88-vdW": "250 to 400 °C", "RPBE": "none", "agreement": "The functionals disagree on whether there is one.", "rev-vdW-DF2, if every adsorbate crowds every other": "none", "rev-vdW-DF2, if the steps whose tops weren't found have no barrier": "250 to 375 °C", "what the precursor's own deposition leaves of each window if its carbon can also become graphite with no barrier": {"rev-vdW-DF2": "250 to 375 °C", "r²SCAN+rVV10": "275 to 400 °C", "optB88-vdW": "250 to 400 °C"}, "caveat": "Within rev-vdW-DF2's window, a long dose of the precursor by itself favours solid C. It might go on decomposing on that solid, which the model can't show, so a real window may end far lower.", "solids_within_a_cycle": "At 325 °C, in most or all of the last cycles, rev-vdW-DF2 favours solid C after Ir(hfac)(CO)2, by 0.51 eV an atom; and IrO2 after O2, by 0.40 eV an atom. The model keeps such atoms on top, for another dose to remove, so a real film may be less pure, or that solid.", "self-limited growth, without the window's other conditions": {"rev-vdW-DF2": "250 to 375 °C", "r²SCAN+rVV10": "275 to 400 °C", "optB88-vdW": "225 to 400 °C", "RPBE": "none"}}}